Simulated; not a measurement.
{"material": "VRh₃ on GaN(0001)", "family": "contacts to nitride semiconductors", "design": {"semiconductor": "GaN", "face": "(0001)", "contact": "VRh3"}, "name": "VRh₃ on GaN(0001)", "semiconductor": "GaN", "semiconductor_face": "(0001)", "contact": "VRh3", "contact_structure": "relaxed from COD 1523066", "contact_space_group": "Pm-3m", "spin": "none, so any magnetic order is left out", "terminating_element": null, "segregated_element": null, "method": "Periodic cells of alternating semiconductor and contact, each with two interfaces and its own orientation of the contact, which takes the strain. The learned potential PET-MAD chose each cell's endings and arrangement. Our DFT code then relaxed all but the semiconductor's middle in r²SCAN (PAW, 480 eV). A barrier joins r²SCAN's Fermi level to the bulk's HSE06 band edges through the electrostatic potential in that middle, with spin–orbit coupling in the valence edge. It is the named face's, and the interface energy is the mean of that face's and the opposite one's. The interface energy is against the bulk semiconductor and the strained contact, whose strain energy is the learned potential's, at the chemical potentials given, which are in the middle of any range that is left free, and against the pure element for any added atoms. That with no reservoir has each cell at the potentials that favour it least, of those that the two crystals allow. A relaxation has settled once its forces are under 0.12 eV/Å and the next step promises under 0.03 eV, or once they are under 0.35 eV/Å and two steps have gained under 0.03 eV.", "check_against_measurements": {"summary": "This method failed its comparison with measurements on such contacts. Against published electron barriers of 13 contacts on GaN and AlN, it was 1.16 eV off (root mean square), though studies of n-type and p-type layers differ by more than that among themselves. Within one study, the difference between two contacts was 1.00 eV off, which is worse than the 0.42 eV of predicting none. AlGaN₂, BN, most compounds and interface energies are unchecked. That comparison came before the search was made to favour stoichiometric faces, and a rerun of most of its cases was still worse than predicting none. The calculated gaps of GaN and AlN are 3.15 and 5.61 eV, against a measured 3.43 (Liu et al., MRS Proceedings) and 6.02 (Physical Review B 82, 075208, 2010). So these values are this method's, and aren't known to be a real contact's.", "properties": {}}, "notes": ["on this polar face the barrier is rough, as the potential's slope in the semiconductor's middle is followed in a straight line to the face", "every interface is clean and at 0 K; the search lets the outer 3 to 4 Å of each crystal mix, which for a reactive metal can take up most or all of the contact, as that may be only 11 Å thick", "the search is short and can miss the lowest arrangement, and the barriers have no image lowering or band bending", "the k-mesh is shifted to leave out the zone's centre, so states at a band's very edge aren't sampled; a negative barrier means that the Fermi level lies in the band, and its size is rough", "VASP supplied the band edges' small steps from the k-mesh to the true extrema, and the spin–orbit shift", "in choosing the cells, any more or less N than a stoichiometric face has was priced at whichever end of the semiconductor's range of chemical potentials favours it least", "the search could add or remove outer atoms, so the element that meets the contact needn't be the one that usually ends this face"], "electron_barrier_eV": 1.51, "hole_barrier_eV": 1.64, "hse06_band_gap_eV": 3.15, "interface_energy_J_per_m2": 1.38, "interface_energy_with_no_reservoir_J_per_m2": 2.01, "values_are": "means over the cells", "cells_without_a_result": 0, "barrier_standard_error_eV": 0.19, "barrier_standard_error_is": "from the 0.27 eV by which such a contact's cells usually scatter", "chemical_potentials_against_the_elements_eV": {"Ga": -0.65, "N": -0.65, "V": -0.83, "Rh": -0.28}, "cells": [{"contact_face": "(100)", "contact_strains_percent": [3.5, -0.4], "area_angstrom2": 44.0, "formula": "Ga50N45Rh33V9", "electron_barrier_eV": 1.42, "hole_barrier_eV": 1.73, "interface_energy_J_per_m2": 1.14, "rough_electron_barrier_at_the_opposite_face_eV": 0.6, "k_mesh": [6, 4, 1], "largest_force_eV_per_angstrom": 0.064, "relaxation_settled": true, "thickest_mixed_layer_angstrom": 0.0, "contact_atoms": 42, "contact_atoms_over_3.6_angstrom_from_the_semiconductors": 27, "structure_from_the_learned_potential": {"lattice_angstrom": [[0.0, 5.523, 0.0], [-7.971, -2.761, 0.0], [3.162, 1.837, 38.331]], "species": ["Rh", "Rh", "Rh", "V", "V", "V", "Rh", "Rh", "Rh", "Rh", "Rh", "Rh", "Ga", "Ga", "Ga", "Ga", "Ga", "N", "N", "N", "N", "N", "Ga", "Ga", "Ga", "Ga", "Ga", "N", "N", "N", "N", "N", "Ga", "Ga", "Ga", "Ga", "Ga", "N", "N", "N", "N", "N", "Ga", "Ga", "Ga", "Ga", "Ga", "N", "N", "N", "N", "N", "Ga", "Ga", "Ga", "Ga", "Ga", "N", "N", "N", "N", "N", "Ga", "Ga", "Ga", "Ga", "Ga", "N", "N", "N", "N", "N", "Ga", "Ga", "Ga", "Ga", "Ga", "N", "N", "N", "N", "N", "Ga", "Ga", "Ga", "Ga", "Ga", "N", "N", "N", "N", "N", "Ga", "Ga", "Ga", "Ga", "Ga", "N", "N", "N", "N", "N", "Ga", "Ga", "Ga", "Ga", "Ga", "Rh", "Rh", "Rh", "Rh", "Rh", "Rh", "V", "V", "V", "Rh", "Rh", "Rh", "Rh", "Rh", "Rh", "Rh", "Rh", "Rh", "V", "V", "V", "Rh", "Rh", "Rh", "Rh", "Rh", "Rh", "Rh", "Rh", "Rh"], "cartesian_positions_angstrom": [[-3.186, 0.037, -16.233], [-0.48, 2.775, -16.165], [-5.891, 2.775, -16.164], [-0.531, 0.03, -16.141], [-5.836, 0.032, -16.143], [-3.185, 2.767, -16.113], [-1.866, 4.188, -14.411], [-4.505, -1.336, -14.408], [-1.862, 1.372, -14.382], [-4.51, 1.371, -14.383], [-7.177, 1.405, -14.257], [-7.166, -1.355, -14.262], [-3.185, -0.011, -12.693], [-1.017, 2.803, -12.625], [-5.353, 2.801, -12.623], [-0.378, 0.037, -12.614], [-5.993, 0.034, -12.613], [-4.844, 2.769, -10.724], [-1.524, 2.77, -10.725], [-3.184, -0.01, -10.728], [-0.037, 0.002, -10.682], [-6.331, 0.0, -10.68], [-3.184, 1.856, -10.146], [-4.76, -0.928, -10.023], [-1.608, 4.595, -10.024], [-6.406, 1.832, -10.02], [-7.934, -0.93, -10.02], [-3.186, 1.849, -8.175], [-1.598, 4.602, -8.097], [-4.773, -0.921, -8.097], [-6.382, 1.84, -8.093], [-7.961, -0.922, -8.092], [-1.6, 2.757, -7.464], [-4.771, 2.757, -7.464], [-3.186, 0.018, -7.462], [-0.002, -0.001, -7.44], [-6.37, -0.002, -7.44], [-6.375, -0.001, -5.505], [-3.187, 0.006, -5.519], [-4.778, 2.759, -5.52], [0.0, -0.001, -5.505], [-1.597, 2.759, -5.52], [-0.001, 1.842, -4.862], [-4.778, -0.921, -4.865], [-6.373, 1.842, -4.862], [-1.596, 4.602, -4.865], [-3.187, 1.842, -4.861], [0.0, 1.841, -2.917], [-4.783, -0.92, -2.917], [-6.377, 1.841, -2.917], [-1.594, 4.602, -2.917], [-3.188, 1.841, -2.917], [-6.377, 0.0, -2.277], [-3.188, 0.0, -2.277], [-4.783, 2.761, -2.277], [0.0, 0.0, -2.277], [-1.594, 2.761, -2.277], [-6.377, 0.0, -0.32], [-3.188, 0.0, -0.32], [-4.783, 2.761, -0.32], [0.0, 0.0, -0.32], [-1.594, 2.761, -0.32], [0.0, 1.841, 0.32], [-4.783, -0.92, 0.32], [-6.377, 1.841, 0.32], [-1.594, 4.602, 0.32], [-3.188, 1.841, 0.32], [0.0, 1.841, 2.277], [-4.783, -0.92, 2.277], [-6.377, 1.841, 2.277], [-1.594, 4.602, 2.277], [-3.188, 1.841, 2.277], [-6.377, 0.0, 2.917], [-3.188, 0.0, 2.917], [-4.783, 2.761, 2.917], [0.0, 0.0, 2.917], [-1.594, 2.761, 2.917], [-6.38, -0.0, 4.872], [-3.189, -0.001, 4.873], [-4.784, 2.76, 4.873], [-0.001, -0.002, 4.873], [-1.594, 2.761, 4.872], [-0.001, 1.84, 5.507], [-4.786, -0.92, 5.503], [-6.379, 1.839, 5.508], [-1.594, 4.601, 5.508], [-3.187, 1.842, 5.503], [-3.187, 1.843, 7.459], [-4.789, -0.919, 7.459], [-0.002, 1.839, 7.464], [-1.595, 4.598, 7.467], [-6.38, 1.836, 7.467], [-3.193, 0.002, 8.079], [-4.783, 2.763, 8.081], [-6.384, -0.004, 8.102], [-0.002, 0.003, 8.101], [-1.592, 2.757, 8.102], [-3.196, 0.001, 10.035], [-4.784, 2.762, 10.038], [-0.004, 5.516, 10.057], [-6.385, -0.014, 10.07], [-1.594, 2.747, 10.07], [-1.613, 4.61, 10.725], [-6.366, 1.848, 10.73], [-4.789, -0.922, 10.735], [-3.19, 1.837, 10.737], [-0.005, 1.821, 10.823], [-1.348, 3.247, 12.934], [-6.665, 0.488, 12.938], [-4.01, 3.231, 12.936], [-4.005, 0.473, 12.943], [-6.666, 3.264, 12.986], [-1.351, 0.5, 12.989], [-0.022, 4.566, 14.608], [-5.35, -0.889, 14.68], [-2.667, 1.882, 14.684], [-2.698, 4.589, 14.719], [-5.321, 1.835, 14.721], [-0.025, 1.898, 14.753], [-1.355, 3.243, 16.609], [-6.666, 3.24, 16.581], [-4.009, 0.472, 16.593], [-4.01, 3.234, 16.597], [-1.354, 0.478, 16.581], [-6.665, 0.482, 16.608], [-2.674, 1.843, 18.425], [-0.022, 4.639, 18.433], [-5.342, -0.913, 18.425], [-2.681, 4.629, 18.436], [-0.024, 1.847, 18.445], [-5.338, 1.865, 18.436], [-1.36, 3.247, 20.281], [-6.659, 3.232, 20.295], [-4.01, 0.479, 20.276], [-4.009, 3.241, 20.276], [-1.36, 0.471, 20.297], [-6.659, 0.486, 20.282]]}, "structure_relaxed_in_r2scan": {"lattice_angstrom": [[0.0, 5.523, 0.0], [-7.971, -2.761, 0.0], [3.164, 1.817, 38.339]], "species": ["Rh", "Rh", "Rh", "V", "V", "V", "Rh", "Rh", "Rh", "Rh", "Rh", "Rh", "Ga", "Ga", "Ga", "Ga", "Ga", "N", "N", "N", "N", "N", "Ga", "Ga", "Ga", "Ga", "Ga", "N", "N", "N", "N", "N", "Ga", "Ga", "Ga", "Ga", "Ga", "N", "N", "N", "N", "N", "Ga", "Ga", "Ga", "Ga", "Ga", "N", "N", "N", "N", "N", "Ga", "Ga", "Ga", "Ga", "Ga", "N", "N", "N", "N", "N", "Ga", "Ga", "Ga", "Ga", "Ga", "N", "N", "N", "N", "N", "Ga", "Ga", "Ga", "Ga", "Ga", "N", "N", "N", "N", "N", "Ga", "Ga", "Ga", "Ga", "Ga", "N", "N", "N", "N", "N", "Ga", "Ga", "Ga", "Ga", "Ga", "N", "N", "N", "N", "N", "Ga", "Ga", "Ga", "Ga", "Ga", "Rh", "Rh", "Rh", "Rh", "Rh", "Rh", "V", "V", "V", "Rh", "Rh", "Rh", "Rh", "Rh", "Rh", "Rh", "Rh", "Rh", "V", "V", "V", "Rh", "Rh", "Rh", "Rh", "Rh", "Rh", "Rh", "Rh", "Rh"], "cartesian_positions_angstrom": [[-3.189, 0.025, -16.225], [-0.489, 2.77, -16.171], [-5.885, 2.77, -16.171], [-0.54, 0.021, -16.144], [-5.837, 0.017, -16.144], [-3.189, 2.763, -16.108], [-1.872, 4.178, -14.415], [-4.505, -1.345, -14.407], [-1.87, 1.369, -14.392], [-4.505, 1.368, -14.397], [-7.177, 1.397, -14.31], [-7.171, -1.365, -14.317], [-3.187, -0.01, -12.702], [-1.122, 2.792, -12.608], [-5.248, 2.783, -12.606], [-0.325, 0.023, -12.626], [-6.05, 0.02, -12.627], [-4.837, 2.767, -10.692], [-1.536, 2.768, -10.694], [-3.187, -0.01, -10.724], [-0.035, 0.0, -10.674], [-6.338, -0.0, -10.674], [-3.186, 1.847, -10.137], [-4.765, -0.922, -10.03], [-1.609, 4.6, -10.03], [-6.409, 1.829, -10.026], [-7.936, -0.932, -10.026], [-3.187, 1.846, -8.155], [-1.6, 4.603, -8.09], [-4.775, -0.92, -8.089], [-6.384, 1.839, -8.085], [-7.962, -0.922, -8.085], [-1.6, 2.757, -7.467], [-4.774, 2.757, -7.467], [-3.187, 0.014, -7.461], [-0.003, -0.002, -7.444], [-6.372, -0.002, -7.444], [-6.375, -0.001, -5.501], [-3.188, 0.006, -5.513], [-4.779, 2.76, -5.516], [-0.0, -0.001, -5.501], [-1.597, 2.76, -5.516], [-0.002, 1.842, -4.864], [-4.779, -0.921, -4.866], [-6.374, 1.842, -4.864], [-1.596, 4.601, -4.866], [-3.188, 1.842, -4.863], [0.0, 1.841, -2.917], [-4.783, -0.92, -2.917], [-6.377, 1.841, -2.917], [-1.594, 4.602, -2.917], [-3.188, 1.841, -2.917], [-6.377, 0.0, -2.277], [-3.188, 0.0, -2.277], [-4.783, 2.761, -2.277], [0.0, 0.0, -2.277], [-1.594, 2.761, -2.277], [-6.377, 0.0, -0.32], [-3.188, 0.0, -0.32], [-4.783, 2.761, -0.32], [0.0, 0.0, -0.32], [-1.594, 2.761, -0.32], [0.0, 1.841, 0.32], [-4.783, -0.92, 0.32], [-6.377, 1.841, 0.32], [-1.594, 4.602, 0.32], [-3.188, 1.841, 0.32], [0.0, 1.841, 2.277], [-4.783, -0.92, 2.277], [-6.377, 1.841, 2.277], [-1.594, 4.602, 2.277], [-3.188, 1.841, 2.277], [-6.377, 0.0, 2.917], [-3.188, 0.0, 2.917], [-4.783, 2.761, 2.917], [0.0, 0.0, 2.917], [-1.594, 2.761, 2.917], [-6.38, 0.009, 4.866], [-3.189, 0.008, 4.869], [-4.784, 2.769, 4.869], [-0.0, 0.009, 4.871], [-1.592, 2.77, 4.866], [-0.001, 1.852, 5.514], [-4.788, -0.909, 5.506], [-6.378, 1.848, 5.512], [-1.594, 4.609, 5.512], [-3.185, 1.853, 5.506], [-3.182, 1.864, 7.456], [-4.792, -0.898, 7.457], [-0.001, 1.862, 7.468], [-1.595, 4.614, 7.464], [-6.378, 1.853, 7.465], [-3.194, 0.023, 8.084], [-4.78, 2.784, 8.087], [-6.383, 0.016, 8.123], [-0.001, 0.021, 8.104], [-1.591, 2.777, 8.122], [-3.193, 0.027, 10.025], [-4.78, 2.788, 10.031], [-0.002, 5.537, 10.043], [-6.38, 0.01, 10.093], [-1.596, 2.77, 10.092], [-1.611, 4.648, 10.741], [-6.365, 1.888, 10.745], [-4.77, -0.901, 10.745], [-3.201, 1.854, 10.749], [-0.004, 1.826, 10.84], [-1.35, 3.19, 12.897], [-6.667, 0.429, 12.893], [-4.017, 3.189, 12.91], [-4.006, 0.434, 12.93], [-6.676, 3.226, 12.98], [-1.345, 0.462, 12.974], [-0.025, 4.524, 14.549], [-5.353, -0.917, 14.684], [-2.668, 1.85, 14.682], [-2.698, 4.543, 14.705], [-5.326, 1.796, 14.71], [-0.025, 1.875, 14.747], [-1.359, 3.208, 16.596], [-6.665, 3.209, 16.572], [-4.006, 0.444, 16.584], [-4.016, 3.207, 16.577], [-1.359, 0.449, 16.562], [-6.661, 0.45, 16.59], [-2.681, 1.819, 18.43], [-0.024, 4.605, 18.44], [-5.34, -0.946, 18.43], [-2.677, 4.597, 18.432], [-0.025, 1.818, 18.434], [-5.341, 1.839, 18.433], [-1.358, 3.215, 20.271], [-6.662, 3.208, 20.28], [-4.011, 0.451, 20.266], [-4.011, 3.215, 20.273], [-1.362, 0.447, 20.286], [-6.661, 0.457, 20.276]]}}, {"contact_face": "(111)", "contact_strains_percent": [3.5, 3.5], "area_angstrom2": 26.4, "formula": "Ga28N27Rh19V7", "electron_barrier_eV": 1.61, "hole_barrier_eV": 1.55, "interface_energy_J_per_m2": 1.62, "rough_electron_barrier_at_the_opposite_face_eV": 0.82, "k_mesh": [6, 6, 1], "largest_force_eV_per_angstrom": 0.076, "relaxation_settled": true, "thickest_mixed_layer_angstrom": 0.0, "contact_atoms": 26, "contact_atoms_over_3.6_angstrom_from_the_semiconductors": 16, "structure_from_the_learned_potential": {"lattice_angstrom": [[0.0, 5.523, 0.0], [-4.783, -2.761, 0.0], [1.434, 2.214, 38.361]], "species": ["V", "Rh", "Rh", "Rh", "Rh", "V", "Ga", "N", "N", "N", "Ga", "Ga", "Ga", "N", "N", "N", "Ga", "Ga", "Ga", "N", "N", "N", "Ga", "Ga", "Ga", "N", "N", "N", "Ga", "Ga", "Ga", "N", "N", "N", "Ga", "Ga", "Ga", "N", "N", "N", "Ga", "Ga", "Ga", "N", "N", "N", "Ga", "Ga", "Ga", "N", "N", "N", "Ga", "Ga", "Ga", "N", "N", "Ga", "Ga", "Ga", "N", "V", "Rh", "Rh", "Rh", "Rh", "Rh", "Rh", "V", "Rh", "V", "Rh", "Rh", "Rh", "V", "Rh", "Rh", "Rh", "V", "Rh", "Rh"], "cartesian_positions_angstrom": [[-1.349, 3.526, -14.766], [-3.856, 2.028, -14.666], [-4.097, -0.723, -14.546], [-1.574, 0.584, -14.436], [-2.161, 2.864, -12.666], [-2.829, -0.435, -12.629], [-4.76, -2.62, -12.593], [-3.172, -0.007, -10.775], [-0.008, 0.003, -10.661], [-1.577, 2.762, -10.63], [-3.174, 1.836, -10.061], [-4.782, -0.908, -10.054], [-1.577, 4.581, -10.02], [-3.192, 1.83, -8.113], [-4.771, -0.916, -8.11], [-1.595, -0.91, -8.09], [-1.594, 2.759, -7.463], [-4.776, -2.757, -7.456], [-3.189, 0.003, -7.444], [-3.188, 0.001, -5.505], [0.003, 0.001, -5.512], [-1.593, 2.76, -5.516], [0.0, 1.842, -4.862], [-1.591, -0.921, -4.864], [-3.186, 1.843, -4.862], [0.0, 1.841, -2.917], [-1.594, -0.92, -2.917], [-3.188, 1.841, -2.917], [-3.188, 0.0, -2.277], [0.0, 0.0, -2.277], [-1.594, 2.761, -2.277], [-3.188, 0.0, -0.32], [0.0, 0.0, -0.32], [-1.594, 2.761, -0.32], [0.0, 1.841, 0.32], [-1.594, -0.92, 0.32], [-3.188, 1.841, 0.32], [0.0, 1.841, 2.277], [-1.594, -0.92, 2.277], [-3.188, 1.841, 2.277], [-3.188, 0.0, 2.917], [0.0, 0.0, 2.917], [-1.594, 2.761, 2.917], [-3.189, 0.0, 4.878], [-0.002, -0.0, 4.873], [-1.595, 2.76, 4.87], [-0.005, 1.841, 5.508], [-1.593, -0.924, 5.507], [-3.188, 1.845, 5.508], [-3.187, 1.847, 7.465], [-1.591, -0.928, 7.464], [-4.796, -0.923, 7.465], [-1.598, 2.762, 8.118], [-3.192, -0.002, 8.07], [-0.002, -0.001, 8.101], [-3.193, -0.006, 9.998], [-0.002, -0.003, 10.059], [-4.764, -0.913, 10.737], [-1.617, -0.905, 10.737], [-3.194, 1.806, 10.737], [-1.599, 2.76, 10.117], [-1.642, 2.795, 13.21], [-4.093, 1.356, 13.069], [-1.645, 0.162, 13.051], [-3.895, -1.37, 13.076], [-3.234, 2.712, 15.218], [-0.755, 1.468, 15.188], [-0.917, 4.239, 15.182], [-3.209, 0.066, 15.03], [-0.012, 2.878, 17.308], [-4.86, -2.736, 17.403], [-2.455, -1.366, 17.355], [-2.331, 1.403, 17.359], [-1.651, 0.008, 19.524], [-1.557, 2.867, 19.39], [-4.007, 1.458, 19.449], [-4.093, -1.296, 19.465], [-3.146, 2.868, 21.544], [-3.266, -0.047, 21.653], [-0.86, 1.423, 21.664], [-0.693, 4.16, 21.65]]}, "structure_relaxed_in_r2scan": {"lattice_angstrom": [[0.0, 5.523, 0.0], [-4.783, -2.761, 0.0], [1.446, 2.204, 38.37]], "species": ["V", "Rh", "Rh", "Rh", "Rh", "V", "Ga", "N", "N", "N", "Ga", "Ga", "Ga", "N", "N", "N", "Ga", "Ga", "Ga", "N", "N", "N", "Ga", "Ga", "Ga", "N", "N", "N", "Ga", "Ga", "Ga", "N", "N", "N", "Ga", "Ga", "Ga", "N", "N", "N", "Ga", "Ga", "Ga", "N", "N", "N", "Ga", "Ga", "Ga", "N", "N", "N", "Ga", "Ga", "Ga", "N", "N", "Ga", "Ga", "Ga", "N", "V", "Rh", "Rh", "Rh", "Rh", "Rh", "Rh", "V", "Rh", "V", "Rh", "Rh", "Rh", "V", "Rh", "Rh", "Rh", "V", "Rh", "Rh"], "cartesian_positions_angstrom": [[-1.371, 3.519, -14.784], [-3.858, 2.039, -14.646], [-4.141, -0.711, -14.518], [-1.612, 0.551, -14.428], [-2.139, 2.892, -12.668], [-2.837, -0.484, -12.631], [-4.771, -2.595, -12.595], [-3.174, -0.019, -10.784], [-0.016, -0.002, -10.66], [-1.582, 2.764, -10.624], [-3.179, 1.83, -10.078], [-4.785, -0.91, -10.06], [-1.583, 4.58, -10.015], [-3.192, 1.828, -8.117], [-4.77, -0.917, -8.106], [-1.596, -0.911, -8.078], [-1.595, 2.756, -7.468], [-4.774, -2.759, -7.459], [-3.19, 0.003, -7.443], [-3.189, 0.001, -5.501], [0.004, 0.001, -5.51], [-1.594, 2.759, -5.517], [-0.001, 1.841, -4.865], [-1.592, -0.922, -4.868], [-3.186, 1.842, -4.863], [0.0, 1.841, -2.917], [-1.594, -0.92, -2.917], [-3.188, 1.841, -2.917], [-3.188, 0.0, -2.277], [0.0, 0.0, -2.277], [-1.594, 2.761, -2.277], [-3.188, 0.0, -0.32], [0.0, 0.0, -0.32], [-1.594, 2.761, -0.32], [0.0, 1.841, 0.32], [-1.594, -0.92, 0.32], [-3.188, 1.841, 0.32], [0.0, 1.841, 2.277], [-1.594, -0.92, 2.277], [-3.188, 1.841, 2.277], [-3.188, 0.0, 2.917], [0.0, 0.0, 2.917], [-1.594, 2.761, 2.917], [-3.19, -0.0, 4.872], [-0.002, -0.0, 4.866], [-1.596, 2.761, 4.863], [-0.007, 1.84, 5.507], [-1.593, -0.924, 5.506], [-3.189, 1.845, 5.507], [-3.189, 1.849, 7.458], [-1.592, -0.928, 7.457], [-4.796, -0.923, 7.458], [-1.598, 2.761, 8.116], [-3.192, -0.002, 8.072], [-0.004, -0.001, 8.104], [-3.194, -0.003, 9.995], [-0.006, -0.002, 10.062], [-4.766, -0.909, 10.739], [-1.624, -0.907, 10.741], [-3.193, 1.809, 10.733], [-1.6, 2.762, 10.1], [-1.638, 2.777, 13.231], [-4.038, 1.409, 13.082], [-1.633, 0.127, 13.066], [-3.935, -1.326, 13.094], [-3.222, 2.771, 15.229], [-0.782, 1.462, 15.204], [-0.877, 4.224, 15.196], [-3.192, 0.099, 15.003], [-0.017, 2.847, 17.329], [-4.856, -2.784, 17.422], [-2.423, -1.343, 17.368], [-2.366, 1.426, 17.373], [-1.642, 0.014, 19.524], [-1.565, 2.881, 19.404], [-4.018, 1.445, 19.464], [-4.086, -1.314, 19.468], [-3.146, 2.877, 21.575], [-3.26, -0.072, 21.683], [-0.867, 1.412, 21.671], [-0.684, 4.137, 21.678]]}}], "notes_on_the_results": {"notes": ["the search could add or remove atoms at the chemical potentials given, as if from a reservoir, and the interface energy includes what that gained; had the two crystals been their only source, with pure elements left over, the same cells would give 2.01 J/m², or less if those elements reacted in turn"]}, "run_times": ["structure search with the learned potential PET-MAD, 2 runs (81 to 137 atoms): 270 to 536 s each on 16 vCPUs (AMD EPYC, Intel Xeon).", "r²SCAN relaxation in our DFT code, 2 runs (81 to 137 atoms): 132 to 225 s each on 16 vCPUs (AMD EPYC).", "r²SCAN single point in our DFT code (137 atoms): 730 s on 16 vCPUs (AMD EPYC).", "r²SCAN single point in our DFT code (81 atoms): 132 s on 16 vCPUs (Intel Xeon)."]}